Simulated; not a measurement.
{"formula": "YPd5Au2", "space_group": "I4/mmm", "property": "Mössbauer parameters", "of": {"nucleus": "197Au"}, "method": {"name": "r²SCAN", "program": "dft", "known_error": "Those of linear gold(I) were 11 to 38% too small, and those of square-planar gold(III) up to 1.9 mm/s off, most of all where the measured one is near zero."}, "notes": ["Spin–orbit coupling is left out, which can move the gradients at and beside Au. In our tests it moved some heavy elements' by next to nothing, and Bi's in Bi₂Se₃ by over half."], "caution": "The crystal's structure or ground state is in some doubt; see the notes after the results.", "values": {"sites": {"Au": {"isomer_shift_mm_per_s": null, "quadrupole_splitting_mm_per_s": -0.07, "Vzz_1e21_V_per_m2": -0.62, "asymmetry": 0, "Vzz_axis": "along c"}}}, "structure": {"cell": {"a": 4.101, "c": 15.896}, "sites": [["Y", "2a", 0, 0, 0], ["Pd", "2b", 0, 0, 0.5], ["Pd", "8g", 0, 0.5, 0.1269], ["Au", "4e", 0, 0, 0.2517]], "relaxed_in": "r²SCAN", "starting_structure": "a calculated one from the Alexandria database"}, "ground_state": {"method": "r²SCAN", "program": "dft", "energy_above_hull_meV_per_atom": 17, "magnetic_order": "none"}, "notes_on_the_results": {"notes": ["The parameters are for atoms at rest. Velocities are for the γ ray of 77.3 keV. The splitting has the sign of eQVzz, for the ground level's tabulated quadrupole moment Q of +547 mb (Stone, IAEA, INDC(NDS)-0833, 2021).", "At Au the isomer shift comes out as +0.50 mm/s.", "By Löwdin's projections in the DFT code, Au's d orbitals hold 9.74 electrons, and dxy + dx²−y² − (dxz + dyz)/2 − dz² is 0.00, with z along the axis of Vzz. These counts move charge from anions to cations, so they compare only between sites with like neighbours, and to about 0.03 electron. A positive imbalance makes Vzz more positive, but uneven p orbitals, which aren't counted, often outweigh it.", "The isomer shift is against a source in Pt, from the density at the nucleus by a straight line that is fitted to the measured shifts of 12 sites. It misses those by nearly a fifth of their range, so the shift isn't given as a value.", "The remaining notes are on the crystal's structure and ground state.", "Another structure of this formula, one from Alexandria in space group Pbam, lies 10 meV per atom below the crystal."]}, "run_times": {"this_property": ["r²SCAN single point with electric field gradients (8 atoms, 3,087 k-points): 68 s on 4 vCPUs (Intel Xeon).", "r²SCAN single point with electric field gradients on a coarser k-mesh as a check (8 atoms, 1,600 k-points): 30 s on 4 vCPUs (Intel Xeon).", "r²SCAN single point (8 atoms, 800 k-points): 25 s on 4 vCPUs (AMD EPYC).", "Together these used 8.2 vCPU-minutes."]}}